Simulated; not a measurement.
{"formula": "Na3Ca2TaSe6", "space_group": "C2/m", "property": "refractive index and optical absorption", "method": {"name": "r²SCAN+rVV10 by independent particles, moved to HSE06's gap, without excitons, local fields, phonons or spin–orbit coupling", "program": "dft", "known_error": "In our tests on 54 crystals with direct gaps over 1.2 eV, it missed the refractive index measured below the gap by 3% on average, while Abbe numbers were about a quarter too high, and absorption near the edge was often only half the measured."}, "notes": ["The onsets share the error of HSE06's gap. In our tests on 150 semiconductors to which it gave 1 to 4 eV, HSE06 missed the measured gap by 0.3 eV on average, and was up to about 1 eV too narrow in ionic ones.", "The remaining notes are on the crystal's structure and ground state.", "The gap in r²SCAN+rVV10 is typically 20 to 30% too narrow, by our tests.", "With spin–orbit coupling a gap in r²SCAN+rVV10 is usually too narrow, so it needn't be nearer the real one than the gap without."], "caution": "Some of these results are doubtful; see the notes after them.", "values": {"refractive_index_at_long_wavelengths": 2.61, "electronic_permittivity": 6.84, "refractive_index_at_589_nm": 3.55, "refractive_index_at_589_nm_by_polarisation": {"nearly perpendicular to the ab plane": 3.41, "along b": 3.54, "at 10° from a": 3.7}, "birefringence_at_long_wavelengths": 0.113, "birefringence_at_589_nm": 0.296, "abbe_number": null, "onset_of_direct_absorption_at_1_per_μm_eV": 2.04, "onset_above_band_gap_eV": 0.31, "onset_of_direct_absorption_at_10_per_μm_eV": 2.21, "direct_absorption_at_589_nm_per_μm": 5.2, "efficiency_of_an_ideal_solar_cell_0.5_μm_thick_by_direct_absorption_percent": 18.7}, "structure": {"cell": {"a": 7.037, "b": 12.189, "c": 7.167, "beta": 109.35}, "sites": [["Na", "2a", 0, 0, 0], ["Na", "4g", 0, 0.3284, 0], ["Ca", "4h", 0, 0.1663, 0.5], ["Ta", "2d", 0, 0.5, 0.5], ["Se", "4i", 0.276, 0, 0.7246], ["Se", "8j", 0.2269, 0.3488, 0.7273]], "relaxed_in": "r²SCAN+rVV10", "starting_structure": "a calculated one from the Alexandria database"}, "ground_state": {"method": "r²SCAN+rVV10", "program": "dft", "energy_above_hull_meV_per_atom": 16, "magnetic_order": "none"}, "notes_on_the_results": {"notes": ["Every transition is moved up by 0.49 eV, which makes the least direct gap 1.93 eV, as in HSE06. The band gap in HSE06 is 1.73 eV, and without phonons nothing is absorbed between the two.", "The transition across r²SCAN+rVV10's least direct gap, at Γ, is weak: its Kane energy 2|p|²/m is 0.26 eV, as a mean over polarisations. That is summed over the 2 transitions within about 0.03 eV of the lowest. The first transition at that point whose mean Kane energy is 1 eV or more lies 0.17 eV higher.", "The polarisations' onsets lie close together: their spread, from where one reaches 1 per μm to where all do, is 0.04 eV.", "Up to 9 eV, the mean ε₂, smoothed by 0.1 eV, has peaks of 8.3 at 2.5 eV, 6.1 at 5.2 eV and 8.0 at 7.0 eV.", "Light of 589 nm lies above the direct gap, so the index there is the real part of a complex one, which we haven't tested and which can change fast with the wavelength. The mean index doesn't rise from 656 nm to 486, where it is 3.12 and 2.96, so it has no Abbe number.", "Sunlight (AM1.5G) offers 21.7 mA/cm² above the band gap of 1.73 eV, of which a film 500 nm thick on a mirror, with no reflection at its front, absorbs 14.3 by direct transitions. With only the radiative loss of a perfect absorber with that gap, a film's efficiency would be 18.7%.", "Spin–orbit coupling, which is left out, narrows the least direct gap by 0.22 eV, and may move the onsets by as much. The absorption at 589 nm could then be much stronger."]}, "run_times": {"this_property": ["HSE06 single point (12 atoms, 4×4×4 k-mesh): 43 s on 16 vCPUs (Intel Xeon).", "r²SCAN+rVV10 single point with independent-particle optics (12 atoms, 4×4×4 k-mesh, 147 bands, k·p interpolation between the k-points): 90 s on 4 vCPUs (Intel Xeon).", "r²SCAN+rVV10 single point with independent-particle optics (12 atoms, 4×4×4 k-mesh, 1 k-point for the optics, 34 empty bands): 23 s on 4 vCPUs (AMD EPYC).", "Together these used 19 vCPU-minutes."]}}